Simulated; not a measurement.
{"formula": "HfZr9In2", "space_group": "P4/mmm", "property": "orbital make-up of the electronic states", "method": {"name": "r²SCAN, with Löwdin's projections of the states", "program": "our DFT code", "known_error": "In our tests on 61 crystals, our DFT code and VASP agreed within 0.05 eV on a centre and 1 point on a share nine times in ten, but another choice of orbitals often changes a share by 10 to 60% of itself, and typically moves a centre by 0.1 eV, or by 0.3 for an early metal's d and 0.7 for a metal's p."}, "notes": ["Our DFT code projects the states on free atoms' orbitals, made orthogonal by Löwdin's method, and our own script averages over energy, so counts and shares are approximate.", "A shell's centre is the mean energy of the middle 80% of its filled states, over all its element's atoms, and its marks are the means around their 10% and 90% points. Its count includes its share of the bonds, so a formally empty shell has one too.", "Energies are from the Fermi level, and states are counted down to −17 eV. A shell may have gaps between its marks, so its centre is a mean and needn't be a level. Weight in a distant band can pull a mark far out, and the centre too.", "Densities of states are of both spins, and are converged to about 5%, except beside narrow peaks and in dips. Those at the Fermi level are averaged over about 0.1 eV, so beside a steep edge they take in its tail.", "The rest of the states lies in shells that aren't named, such as most elements' outer s, or in no orbital, as between the atoms. Most metals' empty p shells aren't projected on, so their neighbours' counts and shares take in part of that weight.", "These states are calculated without spin–orbit coupling, which would split Hf 5d and In 5p."], "structure": {"cell": {"a": 4.49, "c": 13.499}, "sites": [["Hf", "1a", 0, 0, 0], ["Zr", "1c", 0.5, 0.5, 0], ["Zr", "2e", 0, 0.5, 0.5], ["Zr", "2h", 0.5, 0.5, 0.3379], ["Zr", "4i", 0, 0.5, 0.1669], ["In", "2g", 0, 0, 0.3343]], "relaxed_in": "r²SCAN", "starting_structure": "a calculated one from the Alexandria database"}, "values": {"filled_shells": {"Hf 5d": {"electrons_per_atom": 2.9, "centre_eV": -1.45, "lower_mark_eV": -2.7, "upper_mark_eV": -0.4}, "Zr 4d": {"electrons_per_atom": 3.1, "centre_eV": -1.42, "lower_mark_eV": -3.2, "upper_mark_eV": -0.3}, "In 5s": {"electrons_per_atom": 1.1, "centre_eV": -6.27, "lower_mark_eV": -7.1, "upper_mark_eV": -4.3}, "In 5p": {"electrons_per_atom": 2.5, "centre_eV": -2.32, "lower_mark_eV": -3.8, "upper_mark_eV": -0.8}}, "states_at_the_fermi_level_per_eV_per_atom": 0.86, "mean_states_per_eV_per_atom_in_ranges_from_the_fermi_level": {"−1.5 to 0 eV": 1.08, "−0.3 to 0 eV": 1.03, "0 to 0.3 eV": 0.99, "0 to 1.5 eV": 1.02}, "shares_at_the_fermi_level_percent": {"Zr 4d": 75, "Hf 5d": 6, "In 5p": 6, "In 5s": 1, "the rest": 12}, "states_at_the_fermi_level_per_eV_per_atom_of_its_element": {"Hf 5d": 0.66, "Zr 4d": 0.86, "In 5s": 0.03, "In 5p": 0.3}}, "ground_state": {"method": "r²SCAN", "program": "our DFT code", "energy_above_hull_meV_per_atom": 30, "magnetic_order": "none"}, "notes_on_the_results": {"notes": ["Within 1.5 eV of the Fermi level the density of states, per eV and atom and averaged over about 0.1 eV, is highest (1.40) at +0.70 eV. It stays above half of that from −2.03 to +1.08 eV, which reaches beyond those 1.5 eV. Within 1.5 eV of the Fermi level it is lowest (0.58) at +1.15 eV."]}, "run_times": {"this_property": ["Our DFT code, r²SCAN single point with density of states (12 atoms, 192 k-points, 1,125-point k-mesh for the density of states): 23 s on 16 vCPUs (AMD EPYC)."]}}